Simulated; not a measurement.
{"formula": "CdAs2", "space_group": "I4_122", "property": "phonon-limited carrier mobility", "of": {"carriers": "holes"}, "method": {"name": "Iterated Boltzmann equation with all phonons and electron–phonon matrix elements in PBEsol at the structure given, dipoles and quadrupoles included, on bands that our own script fitted to HSE06's, with spin–orbit coupling in the bands but not in the permittivities", "program": "ABINIT 10.8.3, and our DFT code for HSE06's bands", "known_error": "It leaves out defects, dopants and two-phonon scattering, and in our tests on ten mobilities it gave 0.7 to 3.2 times the measured value, and typically 1.7 times."}, "notes": ["The conductivity mass is the harmonic mean over three axes.", "Values without an axis are means over directions."], "caution": "Some of these results are doubtful; see the notes after them.", "values": {"drift_mobility_300K_cm2_per_V_s": 150, "drift_mobility_by_axis_300K_cm2_per_V_s": {"a": 150, "c": 140}, "weighted_mobility_300K_cm2_per_V_s": 56, "diffusion_coefficient_300K_cm2_per_s": 3.9, "momentum_relaxation_time_300K_fs": 47, "acoustic_branches_share_of_resistance_to_nearest_5_percent": null, "conductivity_mass_300K_in_electron_masses": 0.56, "conductivity_mass_by_axis_300K_in_electron_masses": {"a": 0.72, "c": 0.39}, "density_of_states_mass_of_all_valleys_300K_in_electron_masses": 0.52, "effective_density_of_states_300K_1e19_per_cm3": 0.95, "modelled_seebeck_coefficient_at_1e18_per_cm3_300K_microvolt_per_K": 400, "modelled_highest_power_factor_300K_microwatt_per_cm_K2": 11, "electronic_permittivity": 13.2, "static_permittivity": 19.3, "highest_phonon_energy_meV": 32}, "structure": {"cell": {"a": 7.98, "c": 4.693}, "sites": [["Cd", "4a", 0, 0, 0], ["As", "8f", 0.4397, 0.25, 0.125]], "relaxed_in": "r²SCAN+rVV10", "starting_structure": "a calculated one from the Materials Project"}, "measured": ["The measured hole mass is 0.094 mₑ, along c, longitudinal, by cyclotron resonance, on a single crystal (quoted by Basalaev et al., 2017).", "The measured hole mass is 0.346 mₑ, in the basal plane, transverse to the c axis, by cyclotron resonance, on a single crystal (quoted by Basalaev et al., 2017)."], "ground_state": {"method": "r²SCAN+rVV10", "program": "our DFT code", "energy_above_hull_meV_per_atom": 0, "magnetic_order": "none"}, "notes_on_the_results": {"notes": ["Along at least one direction, the mobility isn't converged.", "The power factor isn't converged with the carriers' mesh of wavevectors.", "Of the holes, 34% lie in one valley at the zone-boundary point k = (1, 0, 0) in the cell's reciprocal vectors and 66% in two valleys near k = (0, 0, 0.25) in the cell's reciprocal vectors (68 meV further from the gap). HSE06 can misplace one valley against another by 0.1 eV, which could change the mobility severalfold. The valleys' places and number are PBEsol's.", "The acoustic phonons (the three lowest branches) cause about 5% of the resistance, as found by a run with them alone.", "The permittivities are PBEsol's, with its gap widened by 0.71 eV, as much as HSE06 widens it between PBEsol's edges. 1/ε∞ − 1/ε₀, together with the polar phonons' energy, sets how strongly those of long wavelength scatter. At shorter wavelengths the scattering keeps more of PBEsol's own screening.", "The Seebeck coefficient and the power factor are from a model with these carriers alone, in which the conductivity is a power of the energy, fitted to the Boltzmann equation's solution. The power factor is the highest within the doping that the model covers, at about 3 × 10¹⁹ per cm³. The model leaves out scattering by dopants, screening by their carriers, and phonon drag. In our tests on 19 samples of seven crystals, within the doping that it covers, it gave 0.3 to 1.4 times the measured Seebeck coefficients, and typically 0.8 times. It gave 1.2 to 6 times four measured power factors. With a third as many wavevectors the power factor is 41% higher, so it isn't converged and is probably too high.", "With PBEsol's own bands (conductivity mass 0.61 mₑ) and electronic permittivity (16.5), the mobility would be about 1.1 times as high. With a third as many wavevectors for the carriers, the mobility is 9% higher, so a finer mesh would probably lower it further. That is for the mean. The coarser mesh gives 220 in the basal plane and 48 along c, so the mobility isn't converged in any direction. That coarser mesh, or one like it, gave the acoustic phonons' share and the values on PBEsol's own bands, which may be far off, so the share isn't among the values.", "The power factor's model takes all the valleys as one band. Where some lie a little further from the gap, as here, that can leave it too low, by as much as half.", "The remaining notes are on the crystal's structure and ground state.", "At its size, the gap in r²SCAN+rVV10 is typically 20 to 40% too narrow, by our tests, and can be under half the real one."]}, "run_times": {"this_property": ["ABINIT, PBEsol search for band valleys with its ground state (6 atoms, bands with spin–orbit coupling): 17 min on 32 vCPUs (Intel Xeon).", "ABINIT, PBEsol DFPT electron–phonon coupling with its ground state and iterative Boltzmann mobilities (6 atoms, 4×4×4 q-mesh, k-meshes up to 28×28×28 near the band edge, bands with spin–orbit coupling): 2.3 h on 60 vCPUs (Intel Xeon)."]}}